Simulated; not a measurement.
{"formula": "Bi3SbO7", "space_group": "P-1", "property": "point defect", "of": {"defect": "interstitial H"}, "method": {"name": "HSE06 supercell at one k-point, with the atoms held where r²SCAN left them after a search in PBEsol, and corrected for its size", "program": "VASP 6.6.1, with our DFT code for the band gap and the permittivities, and pydefect 0.10.1 for the correction", "known_error": "Hydrogen's levels were 0.09 eV from measured ones on average in eight semiconductors, though in wide gaps it came out deep where a shallow state is also seen."}, "notes": ["Charges from +1 to −1 were calculated, in a supercell of 66 atoms whose images lie 10.0 Å apart. There, at one mean-value k-point, away from Γ, VASP relaxed eleven defect structures with PBEsol, and then, with r²SCAN, the best at each charge that the defect held. A relaxation stops, often at its first step in the second functional, once it is predicted to gain under 4 meV more in the first or 8 meV in the second, and that gain is counted. One that runs out of steps may have up to 50 meV left. The size correction (after Kumagai and Oba) uses a static permittivity of 18 to 54 by axis.", "Only its likeliest places were calculated, so a lower one may have been missed. Only the nearest neighbours are listed, so longer bonds may be left out.", "In such a compound of Bi, HSE06's gap may be too wide as well as too narrow, and the levels' depths err with it.", "The remaining notes are on the crystal's structure and ground state.", "With spin–orbit coupling a gap in r²SCAN is usually too narrow, so it needn't be nearer the real one than the gap without."], "structure": {"cell": {"a": 6.643, "b": 7.032, "c": 7.62, "alpha": 73.5, "beta": 89.24, "gamma": 75.84}, "sites": [["Bi", "2i", 0.2611, 0.543, 0.3678], ["Bi", "2i", 0.2647, 0.4962, 0.8777], ["Bi", "2i", 0.4883, 0.009, 0.2557], ["Sb", "1a", 0, 0, 0], ["Sb", "1b", 0, 0, 0.5], ["O", "2i", 0.0942, 0.9279, 0.2687], ["O", "2i", 0.1118, 0.7026, 0.6189], ["O", "2i", 0.1141, 0.7017, 0.0355], ["O", "2i", 0.2738, 0.0576, 0.524], ["O", "2i", 0.2741, 0.0499, 0.9424], ["O", "2i", 0.4703, 0.3775, 0.1839], ["O", "2i", 0.4722, 0.3381, 0.6371]], "relaxed_in": "r²SCAN", "starting_structure": "a measured one from the Crystallography Open Database"}, "values": {"host_band_gap_eV": 3.53, "stable_charges": [1, -1], "transition_levels": [{"charges": "+1/-1", "above_valence_band_eV": 2.87, "below_conduction_band_eV": 0.66}]}, "ground_state": {"method": "r²SCAN", "program": "our DFT code", "energy_above_hull_meV_per_atom": 0, "magnetic_order": "none"}, "notes_on_the_results": {"notes": ["VASP then ran HSE06 on three of the defect's structures and on the perfect cell, with the atoms held. Those are the states that were stable in r²SCAN or might become so, and the hybrid hasn't tested any other charge. The valence-band top is the perfect cell's highest level, moved by r²SCAN's step from its k-point to the true top, and the gap of 3.5 eV is HSE06's by our DFT code. These values leave out spin–orbit coupling, which narrows the ground state's gap by 0.25 eV.", "As the Fermi level rises through the gap, the defect's charge goes from +1 to −1. (+1/−1) lies 2.87 eV above the valence-band top and 0.66 eV below the conduction-band bottom. It takes more than one electron at once (negative U), and there the charge 0 lies 0.65 eV higher by a hydrogen-like estimate.", "Counting from the valence-band top, the study from r²SCAN's energies, in the same gap, has (+1/−1) at 2.78 eV.", "At a charge of +1, it has 1 O at 1.01 Å. At a charge of −1, it has 3 Bi at 2.11 to 2.46 Å and 2 O at 2.43 to 2.47 Å.", "The remaining notes are on the crystal's structure and ground state.", "Without spin–orbit coupling, a wide gap in r²SCAN of an oxide of Bi is typically within about 10% of the measured edge of absorption."]}, "run_times": {"this_property": ["Our DFT code, r²SCAN single point (22 atoms, 36 k-points): 13 s on 4 vCPUs (Intel Xeon 6975P-C).", "Our DFT code, HSE06 single point with band energies (22 atoms, 36 k-points, bands at 3 k-points): 4.4 min on 16 vCPUs (AMD EPYC).", "Our DFT code, r²SCAN single point with band energies (22 atoms, 60 k-points, bands at 4 k-points): 10 s on 16 vCPUs (AMD EPYC).", "Our DFT code, r²SCAN DFPT Γ-point phonons, permittivity and Born charges with their ground state (22 atoms, 48 k-points, further k-points of its own for the field's response): 2.1 min on 16 vCPUs (AMD EPYC).", "pydefect, finite-size charge corrections, 13 runs: 2 to 3 s each on 4 vCPUs (AMD EPYC), summing to 35 s.", "Its runs, timed or not, include those on the perfect crystal, and the semilocal search for the defect's structures."]}}